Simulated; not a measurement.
{"formula": "HfTaTe4", "space_group": "P2/m", "property": "one free layer's structure and bands, and the energy to peel it off the crystal", "method": {"name": "r²SCAN+rVV10", "program": "dft", "known_error": "In our tests its exfoliation energies lay within the wide scatter of measurements for three crystals and 35% under the one measurement for a fourth, and of gapless layers only graphene has been compared, whose work function it put 0.3 eV too low."}, "notes": ["The layer's values leave out spin–orbit coupling.", "The shortest contact between the crystal's layers is Te–Te.", "The layer was relaxed with about 14 Å of vacuum between its images, keeping its symmetry, and wasn't tested for distortions or unstable vibrations. Its cell is converged to about 0.3% by its stress, with any steps made between relaxations in fixed cells.", "The space group and the ground state are the bulk crystal's, as are the sizes of the errors in the later notes, though their warnings about the method hold for the layer too."], "caution": "Some of these results are doubtful; see the notes after them.", "values": {"exfoliation_energy_meV_per_Å2": 20.4, "exfoliation_energy_meV_per_atom": 86, "exfoliation_energy_from_a_better_stacking_meV_per_Å2": 22.6, "layer_band_gap_eV": 0.0, "layer_states_at_fermi_level_per_eV_per_atom": 0.44, "layer_work_function_eV": 4.59, "layer_magnetic_order": "none", "layer_thickness_between_outermost_nuclei_Å": 3.58, "layer_strain_when_freed_percent": 0.2, "layer_spacing_in_the_crystal_Å": 7.0, "shortest_contact_between_layers_Å": 4.03}, "structure": {"free_layer": {"layer_group_in_its_standard_setting": "p2/m11", "cell": {"a": 3.823, "b": 6.633, "gamma": 90.0}, "columns": ["element", "x", "y", "height_Å"], "atoms": [["Hf", 0.0, 0.0, 0.0], ["Ta", 0.5, 0.5, 0.0], ["Te", 0.5, 0.827, -1.789], ["Te", 0.0, 0.3384, -1.763], ["Te", 0.0, 0.6616, 1.763], ["Te", 0.5, 0.173, 1.789]], "relaxed_in": "r²SCAN+rVV10"}, "bulk_crystal": {"cell": {"a": 6.619, "b": 3.815, "c": 7.339, "beta": 107.4}, "sites": [["Hf", "1a", 0, 0, 0], ["Ta", "1e", 0.5, 0.5, 0], ["Te", "2m", 0.2547, 0, 0.7474], ["Te", "2n", 0.2578, 0.5, 0.2563]], "relaxed_in": "r²SCAN+rVV10", "starting_structure": "a calculated one from the Alexandria database"}}, "ground_state": {"method": "r²SCAN+rVV10", "program": "dft", "energy_above_hull_meV_per_atom": 54, "magnetic_order": "none"}, "notes_on_the_results": {"notes": ["By an estimate from runs of rigid layers, the crystal would gain 2.2 meV/Å² by sliding its layers to another stacking."]}, "run_times": {"this_property": ["r²SCAN+rVV10 single point, 11 runs (6 atoms): from 16 s to 59 s (both of those: 1,350 k-points) on 16 vCPUs, summing to 4.9 min.", "r²SCAN+rVV10 single point, 2 runs (6 atoms, 135 k-points, cell with vacuum): 30 to 32 s each on 4 vCPUs (AMD EPYC).", "r²SCAN+rVV10 relaxation in a fixed cell, 4 runs (6 atoms, 135 k-points, cell with vacuum): from 11 s (4 steps) to 13 s (5 steps) on 16 vCPUs (AMD EPYC), summing to 48 s.", "r²SCAN+rVV10 single point with band energies (6 atoms, 135 k-points, bands at 150 k-points, cell with vacuum): 16 s on 16 vCPUs (AMD EPYC).", "Together these used 1.7 vCPU-hours."]}}